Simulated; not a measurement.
{"formula": "K4W2O6S2·3H2O", "space_group": "C2/c", "property": "elastic stiffness", "method": {"name": "r²SCAN, from the stresses under strains of about 1% with the atoms relaxed, at 0 K", "program": "dft", "known_error": "In our tests of r²SCAN on semiconductors and insulators without moments, the bulk modulus was typically 6% from the measured one (167 crystals), and the shear modulus 4%, mostly too high (57)."}, "notes": ["The constants are the independent ones, in Voigt's notation, with x along a and y in the plane of a and b.", "The first three moduli are a polycrystal's, as Hill's means of Reuss's and Voigt's bounds, and they give the sound speeds and the Debye temperature. The hydrostatic bulk modulus is a single crystal's, in the limit of zero pressure. The minimum conductivity is Cahill's estimate of what vibrations alone would carry in the same solid fully disordered, at high temperature, and isn't the crystal's.", "An elastically stable crystal can still have unstable vibrations.", "The values leave out spin–orbit coupling.", "The remaining notes are on the crystal's structure and ground state.", "In a wide-gap oxide of Ti, V, Nb, Ta, Mo or W, the gap in r²SCAN is typically 0 to 15% below the measured edge of absorption, by our tests."], "structure": {"cell": {"a": 9.9, "b": 8.361, "c": 18.52, "beta": 99.3}, "sites": [["K", "8f", 0.0684, 0.1942, 0.0619], ["K", "8f", 0.2074, 0.0128, 0.7858], ["W", "8f", 0.0743, 0.3835, 0.8794], ["O", "4e", 0, 0.2085, 0.25], ["O", "8f", 0.0206, 0.4414, 0.1496], ["O", "8f", 0.1621, 0.41, 0.9696], ["O", "8f", 0.1939, 0.1132, 0.429], ["O", "8f", 0.1986, 0.3422, 0.8237], ["H", "8f", 0.005, 0.2833, 0.2098], ["H", "8f", 0.2397, 0.305, 0.5784], ["H", "8f", 0.2449, 0.0431, 0.4662], ["S", "8f", 0.0663, 0.1729, 0.6233]], "relaxed_in": "r²SCAN", "starting_structure": "a calculated one from the Materials Project"}, "values": {"bulk_modulus_GPa": 23.4, "shear_modulus_GPa": 8.9, "young_modulus_GPa": 23.7, "poisson_ratio": 0.33, "elastically_stable": true, "elastic_constants_GPa": {"C11": 40.6, "C12": 15.9, "C13": 16.2, "C22": 39.8, "C23": 19.3, "C33": 29.5, "C44": 11.8, "C55": 8.3, "C66": 6.9, "C15": 3.4, "C25": -0.1, "C35": -0.5, "C46": 0.5}, "density_g_per_cm3": 3.24, "hydrostatic_bulk_modulus_GPa": 23.1, "bulk_modulus_bounds_GPa": [23.1, 23.6], "shear_modulus_bounds_GPa": [8.5, 9.3], "universal_anisotropy_index": 0.47, "bulk_over_shear_modulus": 2.62, "young_moduli_along_x_y_z_GPa": [29.1, 26.3, 17.8], "linear_compressibilities_along_x_y_z_per_TPa": [13.0, 10.2, 20.0], "longitudinal_sound_speed_km_per_s": 3.3, "transverse_sound_speed_km_per_s": 1.66, "mean_sound_speed_km_per_s": 1.86, "debye_temperature_K": 218, "minimum_lattice_thermal_conductivity_W_per_m_K": 0.57}, "ground_state": {"method": "r²SCAN", "program": "dft", "energy_above_hull_meV_per_atom": 0, "magnetic_order": "none"}, "run_times": {"this_property": ["r²SCAN relaxation in a fixed cell for the elastic constants, 9 runs (46 atoms, 30 k-points): from 22 s to 1.8 min (both of those: 6 steps) on 16 vCPUs, summing to 7.9 min."]}}